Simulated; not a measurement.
{"property": "binding energies and charge levels of a defect pair", "host": "zinc-blende AlAs", "formula": "AlAs", "space_group": "F-43m", "defect": "Be on a site of Al next to an interstitial H", "symbol": "Be_Al–H_i", "method": "The defects' values and the gaps are calculated by DFT, and not measured. The main ones are the hybrid HSE06's, with r²SCAN's beside them where those were obtained. The program is the DFT code, a plane-wave PAW code, at 420 eV, with one mean-value k-point in each supercell. In every functional the cell is held at r²SCAN's lattice, and the host's sites and the distances between them are r²SCAN's. At each charge r²SCAN relaxed many starts in the small cell (sites, bonds made or broken, spins and random moves), and the best of those in the main cell. HSE06 then relaxed the best few at the charges that might be stable, with further starts where a carrier might settle on one atom. In the main cell the lowest states' energies add r²SCAN's change from that k-point to a 2×2×2 mesh. Charged cells have Kumagai and Oba's correction (Phys. Rev. B 89, 195205), by our own code, with the static permittivity. Band edges are the perfect crystal's in the same functional, a hybrid's from a coarse mesh plus r²SCAN's change to a fine one, and they aren't shifted to the measured gap. As a check of the size, r²SCAN's lowest structures were relaxed again in the large cell. There is no spin–orbit coupling, dispersion term or vibrational energy. Each run's spin is collinear and fixed. Open shells with no net spin were tried only on dangling bonds in a covalent crystal, or where some moments had turned over by themselves. Holes on separate anions were mostly tried only with parallel spins, so their net spin is undecided.", "known_error": "Against 60 measured levels of pairs, most of them in Si and none a deep one in an oxide, this method's HSE06 missed by 0.09 eV on average and by at most 0.42, so close levels or spins may be in the wrong order, and 14 of the 60 came out metastable or at or beyond a band's edge. Against 18 measured binding energies HSE06 missed by 0.21 eV on average and by at most 0.74, nearly always binding too strongly. Other functionals' values weren't checked against measurements. Levels in wide-gap oxides and nitrides are probably less sure, since they move with the share of exact exchange. The large cell moved about 95% of r²SCAN's levels and bindings by 0.09 eV or less, though it tends to move a layered host's further. Searching 61 defects again, with three times the random moves, found a lower state in HSE06 for 5 of them, by 0.2 to 0.5 eV, and at 7 of 183 stable charges.", "definitions": "The two parts are nearest neighbours of their kinds of site, and an interstitial lies beside its partner or on an atom beside it. A binding energy is the separate parts' energy less the pair's, so it's positive where they attract. At a fixed charge the parts share it in the cheapest way that their counted states allow, which may leave a hole (h⁺) or an electron (e⁻) to the crystal. At a given Fermi level each has its own stable charge, and electrons come and go at that level. A neutral defect is the lowest of its neutral state and its charged ones with their carriers given to the crystal, at the band's edge or self-trapped. Each charge has the lowest sites, shape and spin that were found for it, so a level may join states on unlike sites. Levels are thermodynamic. Stable charges, structures and unlabelled values are HSE06's. A level at or just beyond an edge is of a localised state, and may lie inside the real gap, above all where HSE06's is too narrow. Another functional's values are for the same charges, from its own valence band, and may lie outside its own gap. They're left out where no such state was obtained in it, or its lowest isn't counted. A state isn't counted if a carrier has over 30% of its weight spread on the far half of the atoms, so shallow, hydrogen-like levels are missing, and such a donor or acceptor shows as charged across the gap. Nor is one in which the host breaks down at an extreme charge, by joining its anions with more holes than the parts bring or by further atoms leaving their sites, though most that have a milder charge's shape do count, as do most pairs with v_O at +2. Such states weren't searched in full. A state's energy is its cell's less the perfect cell's, with its electrons exchanged at the valence band's top and no reservoir for its atoms. Its nearest atoms are in Å from its middle. An atom's moment is the spin in its share of the cell, which can be a neighbour's dangling bond's. A small v is a vacancy.", "notes_with_values_in_HSE06_unless_they_name_another_method": ["Some of these results are doubtful; see the notes after them."], "band_gap_eV": {"HSE06": 2.09, "r2SCAN": 1.82}, "binding_energies": {"at_fixed_charge": [{"reaction": "Be_Al(-1) + H_i(+1) → Be_Al–H_i(0)", "binding_eV": {"HSE06": 0.95, "r2SCAN": 0.96, "r2SCAN_in_the_large_cell": 0.96}}, {"reaction": "Be_Al(-1) + H_i(-1) → Be_Al–H_i(-2)", "binding_eV": {"HSE06": -0.39, "r2SCAN": -0.38, "r2SCAN_in_the_large_cell": -0.38}}], "by_fermi_level_in_HSE06": [{"fermi_level": "the valence band's top", "reaction": "Be_Al(-1) + H_i(+1) → Be_Al–H_i(0)", "binding_eV": {"HSE06": 0.95}}, {"fermi_level": "mid-gap", "reaction": "Be_Al(-1) + H_i(-1) → Be_Al–H_i(0) + 2 e⁻", "binding_eV": {"HSE06": 0.94}}, {"fermi_level": "the conduction band's bottom", "reaction": "Be_Al(-1) + H_i(-1) → Be_Al–H_i(-2)", "binding_eV": {"HSE06": -0.39}}], "between_neutral_defects_in_HSE06": {"binding_eV": {"HSE06": 2.55}, "with_their_carriers_in_the_crystal": ["Be_Al(-1)"]}}, "stable_charges_in_HSE06": [0, -2], "charge_transition_levels": [{"transition": "(0/-2)", "above_valence_band_eV": {"HSE06": 1.71, "r2SCAN": 1.48, "r2SCAN_in_the_large_cell": 1.48}, "below_conduction_band_in_HSE06_eV": 0.38}], "levels_of_metastable_charges_between": [{"transition": "(-1/-2)", "above_valence_band_eV": {"HSE06": 0.84, "r2SCAN": 0.81}, "below_conduction_band_in_HSE06_eV": 1.25}], "parts_alone": {"Be_Al": {"stable_charges_in_HSE06": [-1], "charge_transition_levels": []}, "H_i": {"stable_charges_in_HSE06": [1, -1], "charge_transition_levels": [{"transition": "(+1/-1)", "above_valence_band_eV": {"HSE06": 1.04, "r2SCAN": 0.81, "r2SCAN_in_the_large_cell": 0.82}, "below_conduction_band_in_HSE06_eV": 1.05}], "levels_of_metastable_charges_between": [{"transition": "(+1/0)", "above_valence_band_eV": {"HSE06": 1.6, "r2SCAN": 1.32, "r2SCAN_in_the_large_cell": 1.32}, "below_conduction_band_in_HSE06_eV": 0.49}, {"transition": "(0/-1)", "above_valence_band_eV": {"HSE06": 0.47, "r2SCAN": 0.31, "r2SCAN_in_the_large_cell": 0.31}, "below_conduction_band_in_HSE06_eV": 1.62}]}}, "states": [{"method": "HSE06, with r²SCAN's change to the finer mesh in its energy", "charge": 0, "stable_for_fermi_levels_eV": [0.0, 1.71], "net_spin_μB": 0, "structure": "One Be lies 0.54 Å from a 4-fold site of Al, with 1 H at 1.79 Å and 3 As at 2.23 Å. One H lies between the sites, with 1 As at 1.52 Å and 1 Be at 1.79 Å. Those two atoms are 1.79 Å apart.", "energy_eV": {"HSE06": 430.531}, "of_which_Kumagai_Oba_correction_eV": 0, "nearest_atoms": ["Be -0.52 0.52 0.52", "H 0.52 -0.52 -0.52", "As 1.40 -1.39 -1.40", "As -1.58 1.58 -1.13", "As 1.13 1.58 1.58", "As -1.58 -1.13 1.58", "Al 2.70 -2.70 0.25", "Al -0.25 -2.70 -2.70", "Al 2.70 0.25 -2.70"], "next_state_found": {"method": "HSE06", "higher_by_eV": {"HSE06": 0.43}, "net_spin_μB": 0, "structure": "One H lies between the sites, with 1 As at 1.56 Å and 1 Al at 1.81 Å. One Be lies on a 4-fold site of Al, with 4 As at 2.28 to 2.30 Å. Those two atoms are 3.25 Å apart. Of the host's other atoms, these have drawn apart: Al–As from 2.46 to 3.32 Å."}}, {"method": "HSE06, with r²SCAN's change to the finer mesh in its energy", "charge": -1, "stable_for_fermi_levels_eV": null, "net_spin_μB": 1, "structure": "One H lies between the sites, with 1 Al at 1.84 Å and 1 As at 2.11 Å. One Be lies on a 4-fold site of Al, with 4 As at 2.29 to 2.33 Å and 1 H at 2.32 Å. Those two atoms are 2.32 Å apart. Its largest moments, in μB, are 0.39 on H and 0.19 on As.", "energy_eV": {"HSE06": 433.109}, "of_which_Kumagai_Oba_correction_eV": 0.13}, {"method": "HSE06, with r²SCAN's change to the finer mesh in its energy", "charge": -2, "stable_for_fermi_levels_eV": [1.71, 2.09], "net_spin_μB": 0, "structure": "One H lies between the sites, with 2 Al at 1.83 to 1.84 Å. One Be lies on a 4-fold site of Al, with 4 As at 2.28 to 2.31 Å and 1 H at 2.79 Å. Those two atoms are 2.79 Å apart.", "energy_eV": {"HSE06": 433.945}, "of_which_Kumagai_Oba_correction_eV": 0.472, "nearest_atoms": ["H 0.77 0.87 -0.77", "Be -0.77 -0.87 0.77", "Al -0.44 1.77 -1.80", "Al 1.81 1.78 0.45", "As -2.09 -2.20 2.08", "As 0.55 0.47 2.09", "As -2.09 0.46 -0.55", "As 0.59 -2.15 -0.59", "Al 2.04 -0.79 -2.04", "As 0.69 3.63 -0.69", "As 3.60 0.57 -0.72", "As 0.72 0.57 -3.60"], "next_state_found": {"method": "HSE06, with r²SCAN's change to the finer mesh in its energy", "higher_by_eV": {"HSE06": 0.2}, "net_spin_μB": 0, "structure": "One Be lies between the sites, with 1 H at 1.48 Å, 3 As at 2.25 to 2.27 Å and 1 Al at 2.88 Å. One H lies between the sites, with 1 Be at 1.48 Å and 1 Al at 1.96 Å. Those two atoms are 1.48 Å apart."}}], "search": {"charges_tried": [-4, -3, -2, -1, 0, 1, 2], "r2SCAN_relaxations_in_the_small_cell": 323, "r2SCAN_relaxations_in_the_main_cell": 20, "HSE06_relaxations": 5}, "host_crystal": {"lattice": "relaxed in r²SCAN", "primitive_cell_Å": ["2.8390 -2.8390 0.0000", "-2.8390 0.0000 -2.8389", "2.8390 2.8390 0.0000"], "atoms_Å": ["Al 0.0000 0.0000 0.0000", "As 1.4195 -1.4195 -1.4195"], "static_permittivity_in_r2SCAN_xx_yy_zz": [10.2, 10.2, 10.2], "supercells": {"small": {"atoms": 64, "nearest_image_Å": 11.4}, "main": {"atoms": 216, "nearest_image_Å": 17.0, "matrix": [[-3, -6, -3], [-3, 0, 3], [-3, 0, -3]], "k_point": [0.23, -0.23, -0.25]}, "large": {"atoms": 512, "nearest_image_Å": 22.7}}}, "notes_on_the_results": {"notes_with_values_in_HSE06_unless_they_name_another_method": ["Be_Al–H_i(-2) was, in r²SCAN, 0.14 eV lower with its parts further apart, which isn't counted."]}, "run_times": ["search of many r²SCAN relaxations, four at a time, in the small cell, 11 runs (64 to 65 atoms): 402 to 2,106 s each on 16 vCPUs (AMD EPYC, Intel Xeon).", "r²SCAN relaxation, in the main cell, 21 runs: 5 to 12 s each on one H100.", "HSE06 band edges, in the primitive cell (2 atoms): 7 s on 32 vCPUs (AMD EPYC).", "r²SCAN band edges, in the primitive cell, 2 runs (2 atoms): 5 to 24 s each on 32 vCPUs (AMD EPYC).", "HSE06 relaxation, in the main cell, 6 runs: 11 to 51 s each on one H100.", "r²SCAN single point, in the main cell on 2×2×2 k-points, 11 runs: 9 to 17 s each on one H100.", "r²SCAN single point, in the main cell, 4 runs: 4 to 7 s each on one H100.", "r²SCAN relaxation, in the large cell, 3 runs: 11 to 17 s each on one H100."]}